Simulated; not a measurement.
{"formula": "Bi2SiO5", "space_group": "Cmc2_1", "property": "doping limits", "method": {"name": "r²SCAN supercells of the charged native defects, at one k-point, corrected for their size, and set against HSE06's band edges", "program": "VASP 6.6.1, with our DFT code for the band edges and the permittivity, and pydefect 0.10.1 for the correction", "known_error": "Where two crystals' limits differed by 0.75 eV or more, the one with the lower value had reached the higher measured carrier density in 26 of 26 p-type pairs, mostly against three oxides, and 36 of 47 n-type ones, and in wide gaps the limits can be too hopeful by 0.7 eV or more."}, "notes": ["The limits are from vacancies of Bi, Si and O; interstitial Bi, Si and O; the antisites O on Si, O on Bi, Si on O, Si on Bi and Bi on O. Net charges are in brackets, with any spin. With its electrons paired, each is taken at its usual charges, or, if it has none, at growing charges of both signs, up to one that is too great for it, and beyond 4 only as far as its ions' full charges lead. Unpaired electrons are tried where one of those states has a level for them. A listed state needn't be the defect's stable one anywhere in the gap, and at a high charge may include carriers that the host traps beside it. The supercell has 64 atoms, and its images lie 9.7 Å apart. There, at one mean-value k-point, away from Γ, VASP relaxed 124 defect structures with PBEsol, and then, with r²SCAN, each defect's best at each charge that it held. A relaxation stops, often at its first step in the second functional, once it is predicted to gain under 4 meV more in the first or 8 meV in the second, and that gain is counted. One that runs out of steps may have up to 50 meV left. The size correction (after Kumagai and Oba) uses a static permittivity of 16 to 46 by axis.", "A limit is the Fermi level at which the first of these native defects costs nothing, and says nothing of whether a dopant dissolves or is shallow.", "The remaining notes are on the crystal's structure and ground state.", "With spin–orbit coupling a gap in r²SCAN is usually too narrow, so it needn't be nearer the real one than the gap without."], "caution": "Some of these results are doubtful; see the notes after them.", "values": {"host_band_gap_eV": 4.02, "p_type_limit_above_valence_band_eV": 1.22, "n_type_limit_below_conduction_band_eV": 0.71, "growth_for_these_limits": "the best for each doping"}, "structure": {"cell": {"a": 15.236, "b": 5.49, "c": 5.34}, "sites": [["Bi", "8b", 0.1654, 0.2186, 0], ["Si", "4a", 0, 0.3223, 0.4382], ["O", "4a", 0, 0.4777, 0.7036], ["O", "8b", 0.0909, 0.1741, 0.4179], ["O", "8b", 0.2512, 0.4864, 0.2248]], "relaxed_in": "r²SCAN", "starting_structure": "a calculated one from the Materials Project"}, "ground_state": {"method": "r²SCAN", "program": "our DFT code", "energy_above_hull_meV_per_atom": 11, "magnetic_order": "none"}, "notes_on_the_results": {"notes": ["Aligned by the mean electrostatic potential, HSE06's valence-band top lies 0.55 eV below r²SCAN's, and its conduction-band bottom 0.20 eV above r²SCAN's, whose gap is 3.27 eV with the supercell's settings. These values leave out spin–orbit coupling, which narrows the ground state's gap by 0.35 eV. The chemical potentials are bounded by the crystal's competing phases, calculated in our DFT code with r²SCAN at 0 K, and by O₂ at 1000 K and 1 bar, with free energies from CODATA and the NIST-JANAF tables. Any lower form of its own formula is ignored. These energies put the crystal 11 meV per atom above its competing phases of other formulas, which is within the functional's error, so it is taken as level with them, which narrows the chemical potentials' range or fixes them.", "p-type limit: 1.22 eV, counted from the valence-band top into the gap. With the Fermi level there, the O vacancy (2+) costs nothing. This is with chemical potentials, counted from the elements at 0 K, of −1.60 eV for Bi, −7.27 eV for Si and −1.10 eV for O, in equilibrium with O₂ gas at 1000 K and 1 bar, solid Bi₄Si₃O₁₂ from the Materials Project and solid Bi₁₂SiO₂₀ from the Materials Project.", "In that growth, with the Fermi level at the valence-band top, the formation energies, in the order in which the donors would pin it, are −2.45 eV for the O vacancy (2+), −6.63 eV for Si on O (6+), −3.21 eV for interstitial Si (4+), −3.92 eV for Si on O (5+, spin 1/2), −3.58 eV for Bi on O (5+), −3.49 eV for interstitial Si (5+, spin 1/2), −1.69 eV for Bi on O (4+, spin 1/2), −1.13 eV for interstitial Bi (3+), −0.75 eV for interstitial Si (3+, spin 1/2), −1.12 eV for interstitial Bi (5+), −0.21 eV for Bi on O (3+), 0.09 eV for Si on O (4+), 0.30 eV for the O vacancy (+, spin 1/2), 1.45 eV for interstitial Bi (2+, spin 1/2), 2.46 eV for Si on O (3+, spin 1/2), 1.14 eV for Si on Bi (+), 3.89 eV for O on Si (3+, spin 1/2), 3.10 eV for Bi on O (2+, spin 1/2), 3.90 eV for O on Si (2+), 5.15 eV for Si on O (2+), 5.61 eV for O on Bi (2+, spin 1/2), 4.41 eV for O on Si (+, spin 1/2), 5.60 eV for O on Bi (+) and 6.13 eV for Bi on O (+). Where a defect costs more at a greater charge, by these energies it never takes that charge with the Fermi level in the gap. For a lower form of Bi on O (+) there is only a rough estimate from PBEsol, by which it would pin the Fermi level later. Around the O vacancy (2+), its 4 nearest Bi (at first 2.16 to 2.55 Å away) move about 0.25 Å outwards.", "n-type limit: 0.71 eV, counted from the conduction-band bottom into the gap. With the Fermi level there, the Bi vacancy (3−) costs nothing. This is with chemical potentials, counted from the elements at 0 K, of 0.00 eV for Bi, −5.14 eV for Si and −2.17 eV for O, in equilibrium with elemental Bi, solid Bi₄Si₃O₁₂ from the Materials Project and solid Bi₁₂SiO₂₀ from the Materials Project.", "In that growth, with the Fermi level at the conduction-band bottom, the formation energies, in the order in which the acceptors would pin it, are −2.14 eV for the Bi vacancy (3−), −2.42 eV for the Si vacancy (4−), −1.01 eV for interstitial O (2−), −2.65 eV for O on Si (6−), −0.78 eV for O on Si (5−, spin 1/2), 0.08 eV for the Si vacancy (3−, spin 1/2), 1.05 eV for O on Si (4−), 0.96 eV for the Bi vacancy (2−, spin 1/2), 1.96 eV for O on Bi (3−), 3.24 eV for O on Si (3−, spin 1/2), 1.46 eV for interstitial O (−, spin 1/2), 3.67 eV for O on Bi (2−, spin 1/2), 4.15 eV for O on Si (2−), 8.91 eV for Si on O (2−), 5.77 eV for Bi on O (−), 5.80 eV for O on Bi (−), 5.92 eV for O on Si (−, spin 1/2) and 10.02 eV for Si on O (−, spin 1/2). For a lower form of O on Si (4−), a lower form of O on Bi (3−), O on Bi (5−), a lower form of Si on O (2−) and a lower form of Bi on O (−) there is only a rough estimate from PBEsol, by which each would pin the Fermi level later. Around the Bi vacancy (3−), its 6 nearest O (at first 2.16 to 2.55 Å away) move about 0.15 Å outwards.", "HSE06 often falls short in a gap this wide. DD-RSH-CAM, a hybrid whose exact exchange follows the crystal's screening in r²SCAN, puts the band edges 4.9 eV apart, by our DFT code and without spin–orbit coupling. In oxides that is often 0.5 eV or more too wide. With its edges in place of HSE06's, the same defects would give a p-type limit of 1.85 eV and an n-type limit of 0.99 eV. In our tests on four oxides and nitrides, published n-type limits lay within about 0.2 eV of DD-RSH-CAM's, and three p-type ones between the two hybrids'.", "Interstitial Bi (4+), O on Si (4+) and O on Bi (3+) are left out, since each doesn't hold that charge here, and takes electrons from the valence band or from distant atoms. Si on O (4−), Si on O (3−), Bi on O (3−) and Bi on O (2−) are left out, since each doesn't hold that charge here, and gives electrons to the conduction band or to distant atoms. Whether a defect holds a charge was tested only in PBEsol or r²SCAN, so a state that is left out might be held with the Fermi level between r²SCAN's band edge and HSE06's. A hole or an electron in a wide orbital that is made of a band's own states is taken to move with that band's edge from r²SCAN to HSE06. The formation energies above include that change, which is 1.10 eV for interstitial Bi (5+), 0.55 eV for O on Si (3+, spin 1/2) and 0.55 eV for O on Bi (2+, spin 1/2).", "The remaining notes are on the crystal's structure and ground state.", "Without spin–orbit coupling, a wide gap in r²SCAN of an oxide of Bi is typically within about 10% of the measured edge of absorption."]}, "run_times": {"this_property": ["Our DFT code, HSE06 single point (16 atoms, 24 k-points): 20 s on 16 vCPUs (AMD EPYC).", "Our DFT code, r²SCAN single point with band energies (16 atoms, 100 k-points, bands at 4 k-points): 19 s on 4 vCPUs (AMD EPYC).", "Our DFT code, r²SCAN DFPT Γ-point phonons, permittivity and Born charges with their ground state (16 atoms, 36 k-points, 36-point k-mesh for the density and further k-points of its own for the field's response): 72 s on 4 vCPUs (AMD EPYC 9R05).", "Our DFT code, r²SCAN DFPT Γ-point phonons with their ground state (16 atoms, 200 k-points): 54 s on 16 vCPUs (AMD EPYC).", "pydefect, finite-size charge corrections, 167 runs: 1 to 5 s each on 4 vCPUs, summing to 8.3 min.", "Our DFT code, r²SCAN DFPT permittivity and Born charges with their ground state (16 atoms, 36 k-points, 36-point k-mesh for the density and further k-points of its own for the field's response): 14 s on 16 vCPUs (AMD EPYC).", "Our DFT code, RPA@r²SCAN dielectric matrix at one q-point with its ground state (16 atoms, 4 k-points, 932 empty bands, 150 eV screening cutoff): 20 s on 16 vCPUs (AMD EPYC).", "Our DFT code, DD-RSH-CAM single point (16 atoms, 24 k-points): 34 s on 16 vCPUs (AMD EPYC).", "Its runs, timed or not, include those on the perfect crystal, and any on an element, but not those behind its hull of competing phases."]}}